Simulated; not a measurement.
{"formula": "Ni8Ga2B", "space_group": "Immm", "property": "magnetic ground state among collinear orders", "method": {"name": "r²SCAN", "program": "dft", "known_error": "On metals of V to Ni other than oxides and halides in our tests, it told rightly whether a magnet has a net moment or is an antiferromagnet in 82 of 96, made strong magnets' net moments 14% too large on average, and gave moments to 13 of 22 that have no magnetic order. Its competing phases and elements may have used any of our builds. Put on one zero, their energies agreed within 0.13 meV per atom in nine of ten, but about one magnetic run in fifty ended in another state."}, "notes": ["The moments are spins alone, and a site's is that within a sphere whose radius is about 0.4 of its atom's shortest bond.", "A label such as Ni1 counts that element's sites, in the structure's order.", "Plain r²SCAN's moments in the antiferromagnetic metals that we tested were about right where the measured ones are large, but 1 to 2 μB too high where those are about 2 μB or less. Plain r²SCAN also gives moments, small or large, to many metals that have no magnetic order."], "caution": "Some of these results are doubtful; see the notes after them.", "values": {"magnetic_order": "antiferromagnetic", "kind_of_order_is_decided_in_this_method": true, "net_moment_μB_per_formula_unit": 0.0, "site_moments_μB": {"Ni1": [0.34, -0.34], "Ni2": [0.35, -0.35], "Ni3": [0.2, -0.2]}, "list_of_orders": [{"order": "the ground state's order (spins opposed in none of the Ni3–Ni3 pairs at 2.49 Å and all of the Ni2–Ni3 pairs at 2.55 Å)", "energy_meV_per_magnetic_atom": -4.6}, {"order": "parallel spins (0.2 μB on only half of the Ni)", "energy_meV_per_magnetic_atom": 0}, {"order": "spins opposed in all of the Ni3–Ni3 pairs at 2.49 Å and half of the Ni2–Ni3 pairs at 2.55 Å (0.2 μB on only half of the Ni)", "energy_meV_per_magnetic_atom": 0.8}]}, "structure": {"cell": {"a": 3.986, "b": 5.035, "c": 11.717}, "sites": [["Ni", "4g", 0, 0.2457, 0], ["Ni", "4i", 0, 0, 0.1833], ["Ni", "8l", 0, 0.248, 0.3736], ["Ga", "4j", 0.5, 0, 0.3138], ["B", "2b", 0, 0.5, 0.5]], "relaxed_in": "r²SCAN", "starting_structure": "a calculated one from the Alexandria database"}, "ground_state": {"method": "r²SCAN", "program": "dft", "energy_above_hull_meV_per_atom": 103}, "notes_on_the_results": {"notes": ["By their coarse meshes of k-points, the list's energies can be several meV off.", "Spins are parallel out to 2.54 Å, and opposed in all of the Ni2–Ni3 pairs at 2.56 Å and in none of the Ni1–Ni1 pairs at 2.56 Å. DFT often gives a metal weak moments that the real one lacks, so this one's may not be real.", "This is the lowest state found from 18 collinear starts. The list's distances and energies, per Ni, are from rougher runs with fewer k-points, on the structure relaxed from parallel spins. With the two compared states relaxed and with the full k-points, this state lies 4.5 meV per Ni below parallel spins. The list leaves out the state without moments, which lies at +1.9."]}}